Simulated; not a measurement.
{"formula": "CsCeMnO3", "space_group": "Cmcm", "property": "altermagnetism and spin splitting", "method": {"name": "r²SCAN+U (U = 1 eV on Ce and 1.7 eV on Mn)", "program": "dft", "known_error": "Its classing of a given order agreed with a second analysis for all 137 antiferromagnets in our tests, so it is as sure as the calculated order and structure."}, "notes": ["These values belong to the calculated collinear order, which may well not be the real one, and another order would have others.", "The remaining notes are on the crystal's structure and ground state.", "In our tests on oxides, the gap in r²SCAN with a U missed measured ones by 0.5 eV on average, and was about as often too wide as too narrow.", "r²SCAN+U can choose the wrong magnetic order, or give one to a crystal that really has none."], "structure": {"cell": {"a": 3.739, "b": 13.308, "c": 9.816}, "sites": [["Cs", "4c", 0, 0.2718, 0.25], ["Ce", "4a", 0, 0, 0], ["Mn", "4c", 0, 0.5462, 0.25], ["O", "4c", 0, 0.969, 0.25], ["O", "8f", 0, 0.397, 0.5637]], "relaxed_in": "r²SCAN+U (U = 1 eV on Ce and 1.7 eV on Mn)", "starting_structure": "a calculated one from the Open Quantum Materials Database"}, "values": {"is_altermagnet": false, "largest_spin_moment_within_a_sphere_μB": 3.85, "best_other_order_less_best_altermagnet_meV_per_magnetic_atom": -16}, "ground_state": {"method": "r²SCAN+U", "program": "dft", "energy_above_hull_meV_per_atom": 66, "magnetic_order": "antiferromagnetic"}, "notes_on_the_results": {"notes": ["In the calculated order, Mn spins are opposed in all of the Mn–Mn pairs at 3.74 Å and in all at 5.06 Å. In the calculated order, Ce spins are opposed in all of the Ce–Ce pairs at 3.74 Å and in none at 4.91 Å. The real crystal's pattern can be another.", "It isn't an altermagnet, since a translation takes one spin's atoms to the other's, which makes the two spins' bands the same at every k-point. Of the orders that were searched, the best altermagnet lies 16 meV per Ce or Mn atom higher. That compares the best order of each sort on the structure and k-points of the search's rougher runs, and so leaves out what each gains by relaxing."]}}